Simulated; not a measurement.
{"formula": "Mn3Al2Si3O12", "space_group": "Ia-3d", "property": "the elastic constants, and the bulk, shear and Young's moduli", "method": {"name": "small strains, starting from the crystal as relaxed in rVV10", "program": "VASP 6.6.1", "run_in": "rVV10", "as_run": ["VASP strained the relaxed crystal, in rVV10."], "in_general": "The cell is strained slightly along each independent direction, its atoms are relaxed, and the elastic constants are read from the stresses, in the ground state's own method and magnetic order. The moduli are Hill's means for a dense polycrystal at 0 K. They say how a perfect crystal gives at first, and nothing of when it yields or breaks. Our DFT code, VASP or ABINIT gives the forces and stresses, and our own scripts fit the constants to them. Outside our DFT code they also relax the atoms, and they correct VASP's stress for its cutoff."}, "notes": ["VASP strained the relaxed crystal, in rVV10."], "values": {"bulk_modulus_in_GPa": 162, "shear_modulus_in_GPa": 82, "Young's_modulus_in_GPa": 210}, "structure": {"cell": {"a": 11.743}, "sites": [["Mn", "24c", 0.125, 0, 0.25], ["Al", "16a", 0, 0, 0], ["Si", "24d", 0.375, 0, 0.25], ["O", "96h", 0.0346, 0.0475, 0.6523]], "relaxed_in": "rVV10", "starting_structure": "a measured one from the Crystallography Open Database"}, "notes_on_the_results": {"notes": ["Elastic constants in GPa (atoms relaxed under strains of about 1%, averaged over magnetic domains): C₁₁ = 277, C₁₂ = 105, C₄₄ = 79.0.", "A polycrystal, by Hill's mean: bulk modulus 162 GPa, shear modulus 81.7 GPa, Young's modulus 210 GPa, Poisson's ratio 0.28."]}, "run_times": {"this_calculation": ["The learned potential PET-OMat, finite-difference Hessian to precondition DFT's relaxation, 5 runs (80 atoms): 22 to 49 s each on 4 vCPUs (Intel Xeon), summing to 2.9 min.", "VASP, rVV10 relaxation in a fixed cell for the elastic constants, 5 runs (80 atoms, 3×3×3 k-mesh, spin-polarised): from 45 min (3 steps) to 2.4 h (4 steps) on 32 vCPUs, summing to 8.0 h.", "Together these used 256 vCPU-hours."]}}